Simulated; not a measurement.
{"series": "Crystals in Pm-3m with 3 Ag and 1 X in the primitive cell (further candidates)", "what_changes": "the element X, and at times its site or the structure's type", "about": "These values are gathered from the members' own records, and the series may have further members that aren't given here. A pair of members is compared in the methods that have both. The methods disagree on it if two put it in opposite orders, each by more than any stated margin, and it's otherwise too close to tell if one is within that margin. Signs are counted likewise. A percentage is null where the mean size is within the margin. Agreement between methods doesn't show that they're right.", "quantities": [{"quantity": "the mean ρλ at 295 K, in 1e-16 Ω m²", "methods_and_checks": ["Plane-wave PAW DFT, on perfect crystals, each at its functional's own 0 K lattice."], "members": [{"member": "MgAg3 (space group Pm-3m)", "r²SCAN": 8.6, "PBEsol": 8.57, "RPBE": 8.92, "r²SCAN with spin–orbit coupling": 8.64, "LAK": 8.62, "TASK": 8.69, "HSE06": 8.66}, {"member": "Ag3In (space group Pm-3m)", "note": "In HSE06 the program warned of a possible lower state, with a gap or unpaired spins, though true metals can get that warning too. A search of the primitive cell found none.", "r²SCAN": 9.12, "PBEsol": 9.0, "RPBE": 9.5, "r²SCAN with spin–orbit coupling": 9.19, "LAK": 9.13, "TASK": 9.07, "HSE06": 9.18}, {"member": "PtAg3 (space group Pm-3m)", "r²SCAN": 10.5, "PBEsol": 9.75, "RPBE": 11.2, "r²SCAN with spin–orbit coupling": 11.2, "LAK": 10.7, "TASK": 10.7, "HSE06": 10.6}], "agreement": {"margin": 0.05, "all methods": {"on_each_member's_sign": {"agree": 3, "disagree": 0}, "on_each_pair's_order": {"agree": 3, "disagree": 0}}, "PBEsol against r²SCAN": {"on_each_member's_sign": {"agree": 3, "disagree": 0}, "on_each_pair's_order": {"agree": 3, "disagree": 0}, "mean_difference": -0.3, "mean_absolute_difference_as_percent_of_the_mean_size": 3.2, "mean_absolute_difference_in_changes_between_members_as_percent_of_their_mean_size": 37.9}, "RPBE against r²SCAN": {"on_each_member's_sign": {"agree": 3, "disagree": 0}, "on_each_pair's_order": {"agree": 3, "disagree": 0}, "mean_difference": 0.467, "mean_absolute_difference_as_percent_of_the_mean_size": 5.0, "mean_absolute_difference_in_changes_between_members_as_percent_of_their_mean_size": 20.0}, "r²SCAN with spin–orbit coupling against r²SCAN": {"on_each_member's_sign": {"agree": 3, "disagree": 0}, "on_each_pair's_order": {"agree": 3, "disagree": 0}, "mean_difference": 0.27, "mean_absolute_difference_as_percent_of_the_mean_size": 2.9, "mean_absolute_difference_in_changes_between_members_as_percent_of_their_mean_size": 34.7}, "LAK against r²SCAN": {"on_each_member's_sign": {"agree": 3, "disagree": 0}, "on_each_pair's_order": {"agree": 3, "disagree": 0}, "mean_difference": 0.0767, "mean_absolute_difference_as_percent_of_the_mean_size": 0.8, "mean_absolute_difference_in_changes_between_members_as_percent_of_their_mean_size": 10.0}, "TASK against r²SCAN": {"on_each_member's_sign": {"agree": 3, "disagree": 0}, "on_each_pair's_order": {"agree": 3, "disagree": 0}, "mean_difference": 0.08, "mean_absolute_difference_as_percent_of_the_mean_size": 1.2, "mean_absolute_difference_in_changes_between_members_as_percent_of_their_mean_size": 13.2}, "HSE06 against r²SCAN": {"on_each_member's_sign": {"agree": 3, "disagree": 0}, "on_each_pair's_order": {"agree": 3, "disagree": 0}, "mean_difference": 0.0733, "mean_absolute_difference_as_percent_of_the_mean_size": 0.8, "mean_absolute_difference_in_changes_between_members_as_percent_of_their_mean_size": 2.1}}}, {"quantity": "the bulk's mean phonon-limited resistivity at 295 K, in µΩ cm", "methods_and_checks": ["Plane-wave PAW DFT, on perfect crystals, each at its functional's own 0 K lattice. The linearised Boltzmann equation was solved with harmonic phonons and their couplings from density-functional perturbation theory. It leaves out thermal expansion, anharmonicity, defects, and scattering by other electrons or by spins. A mean resistivity is that of the mean conductivity. A mean free path is the Fermi surface's ρλ over the resistivity, unless it's weighted by the current. This method missed its lab check. At room temperature the main method differed from the measured phonon-limited resistivities of 10 compounds by a factor of 1.6 on average (7 too low). Studies of one compound can differ by 70%. It differed from 16 less certain values, most of which include defects' resistance, by a factor of 1.9 on average (15 too low)."], "members": [{"member": "MgAg3 (space group Pm-3m)", "r²SCAN": 3.01, "PBEsol": 2.96, "RPBE": 3.27, "r²SCAN with spin–orbit coupling": 3.07}, {"member": "Ag3In (space group Pm-3m)", "r²SCAN": 5.67, "PBEsol": 5.06, "RPBE": 6.88, "r²SCAN with spin–orbit coupling": 5.79}, {"member": "PtAg3 (space group Pm-3m)", "r²SCAN": 2.57, "PBEsol": 2.71, "RPBE": 3.14, "r²SCAN with spin–orbit coupling": 2.9}], "agreement": {"margin": 0.05, "all methods": {"on_each_member's_sign": {"agree": 3, "disagree": 0}, "on_each_pair's_order": {"agree": 3, "disagree": 0}}, "PBEsol against r²SCAN": {"on_each_member's_sign": {"agree": 3, "disagree": 0}, "on_each_pair's_order": {"agree": 3, "disagree": 0}, "mean_difference": -0.173, "mean_absolute_difference_as_percent_of_the_mean_size": 7.1, "mean_absolute_difference_in_changes_between_members_as_percent_of_their_mean_size": 24.2}, "RPBE against r²SCAN": {"on_each_member's_sign": {"agree": 3, "disagree": 0}, "on_each_pair's_order": {"agree": 3, "disagree": 0}, "mean_difference": 0.68, "mean_absolute_difference_as_percent_of_the_mean_size": 18.1, "mean_absolute_difference_in_changes_between_members_as_percent_of_their_mean_size": 30.6}, "r²SCAN with spin–orbit coupling against r²SCAN": {"on_each_member's_sign": {"agree": 3, "disagree": 0}, "on_each_pair's_order": {"agree": 3, "disagree": 0}, "mean_difference": 0.17, "mean_absolute_difference_as_percent_of_the_mean_size": 4.5, "mean_absolute_difference_in_changes_between_members_as_percent_of_their_mean_size": 8.7}}}, {"quantity": "the mean resistivity of a 10 nm square line with diffuse walls at 295 K, in µΩ cm", "methods_and_checks": ["Plane-wave PAW DFT, on perfect crystals, each at its functional's own 0 K lattice. Each film or square line is a flawless single crystal at 295 K, with the bulk's bands, and with walls that are assumed to scatter every electron diffusely. Grain boundaries, liners, surface states and confinement are left out, so the narrowest widths only show that model's limit. It's solved in the relaxation-time approximation, in which each state takes the transport time of the nearest patch of the Fermi surface in the bulk's full Boltzmann solution for scattering by phonons. A mean is over 192 evenly spread orientations, as for long grains in series. This model passed its lab check on elemental metals' films. With diffuse faces the main method differed from 16 measured rises in resistivity of thin single-crystal films, of 6 elemental metals and nearly all from one laboratory, by 39% on average (12 too low), where our limit for passing is 50%, and gave about half of the one magnet's. It differed from 12 less certain values by a factor of 1.5 on average. An earlier study of this model missed a stricter limit on more films. Lines are unchecked. No compound has a firm check."], "members": [{"member": "MgAg3 (space group Pm-3m)", "r²SCAN": 11.6, "PBEsol": 11.5, "RPBE": 12.1, "r²SCAN with spin–orbit coupling": 11.7}, {"member": "Ag3In (space group Pm-3m)", "r²SCAN": 14.8, "PBEsol": 14.1, "RPBE": 16.4, "r²SCAN with spin–orbit coupling": 15.0}, {"member": "PtAg3 (space group Pm-3m)", "r²SCAN": 13.1, "PBEsol": 12.6, "RPBE": 14.3, "r²SCAN with spin–orbit coupling": 14.2}], "agreement": {"margin": 0.2, "all methods": {"on_each_member's_sign": {"agree": 3, "disagree": 0}, "on_each_pair's_order": {"agree": 3, "disagree": 0}}, "PBEsol against r²SCAN": {"on_each_member's_sign": {"agree": 3, "disagree": 0}, "on_each_pair's_order": {"agree": 3, "disagree": 0}, "mean_difference": -0.433, "mean_absolute_difference_as_percent_of_the_mean_size": 3.3, "mean_absolute_difference_in_changes_between_members_as_percent_of_their_mean_size": 18.8}, "RPBE against r²SCAN": {"on_each_member's_sign": {"agree": 3, "disagree": 0}, "on_each_pair's_order": {"agree": 3, "disagree": 0}, "mean_difference": 1.1, "mean_absolute_difference_as_percent_of_the_mean_size": 8.4, "mean_absolute_difference_in_changes_between_members_as_percent_of_their_mean_size": 34.4}, "r²SCAN with spin–orbit coupling against r²SCAN": {"on_each_member's_sign": {"agree": 3, "disagree": 0}, "on_each_pair's_order": {"agree": 3, "disagree": 0}, "mean_difference": 0.467, "mean_absolute_difference_as_percent_of_the_mean_size": 3.5, "mean_absolute_difference_in_changes_between_members_as_percent_of_their_mean_size": 31.2}}}]}